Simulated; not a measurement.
{"material": "amorphous Si₉₅H₅ at 2.266 g/cm³", "family": "covalent amorphous films", "design": {"base": "Si", "second": "H", "second_percent": 5, "third": null, "third_percent": 0, "fourth": null, "fourth_percent": 0, "packing": 98}, "nominal_atomic_percent": {"H": 5.0, "Si": 95.0}, "method": "One cell of this glass, which learned potentials quenched from the melt and DFT then relaxed. One cell's values scatter about the glass's. Springs hindered gas molecules from forming while it was hot, and where there is Si they also hinder any O from bonding to C or H. The density is an input. So fast a quench leaves far more dangling bonds than a real film has, and the composition may really crystallise or unmix. VASP then calculated the cells in r²SCAN+rVV10 at one k-point, without spin. A cell counts as relaxed if no force is over 0.15 eV/Å. A learned potential proposes how the ions follow a strain or a field, and directions in which it slides are pinned. That can leave one cell's modulus a fifth too high. The moduli are Voigt's averages, an upper bound. Neighbours are counted within 0.4 Å of the sum of their covalent radii but not across four-membered rings, and their means are over the atoms other than hydrogen. The mean bond length averages each kind of bond's median, and leaves out bonds to hydrogen. The formation energy is from the elements' crystals and molecules, whose runs had their own cutoff and k-meshes, with no correction. The electrons' responses are plain r²SCAN's. The spectrum is of independent electrons on a finer mesh, with the empty bands raised by HSE06's shift. The index is at 633 nm, from ε∞ in a finite field, with that spectrum's dispersion. A defect's absorption can pull a cell's index below √ε∞.", "check_against_measurements": {"summary": "Against measurements on deposited films, at their measured densities, this method's mean error, and its root-mean-square error in a change, were: Young's modulus 15% high and 31% (9 cases, and 4 with no value); index 31% high and 76% (10 cases, and 7 with no value); dielectric constant κ 4% low and 23% (13 cases, and 1 with no value). Over amorphous materials of all sorts, they were 1% high and 2% for 50 bond lengths, and 1% high and 13% for 53 coordination numbers. The index did no better than predicting no change. No formation energy or thermal conductivity was compared.", "properties": {"Young's modulus": {"bar": "missed, with an error in a change of 31%, against a bar of 22% and 143% for predicting no change", "least_change_taken_as_resolved": "37%"}, "dielectric constant κ": {"bar": "missed, with an error in a change of 23%, against a bar of 15% and 40% for predicting no change", "least_change_taken_as_resolved": "27%"}, "mean bond length": {"bar": "missed, with an error in a change of 2.7% among films, against a bar of 2% and 22% for predicting no change", "least_change_taken_as_resolved": "4%"}, "mean coordination number": {"bar": "missed, with an error in a change of 13% (15% among films), against a bar of 10% and 69% for predicting no change", "least_change_taken_as_resolved": "17%"}}, "failed": {"refractive index": "an error in a change of 76%, against a bar of 3.5% and 18% for predicting no change"}}, "atoms_in_the_cell": {"H": 6, "Si": 100}, "density_g_per_cm3": 2.266, "youngs_modulus_gpa": 105.237, "mean_coordination": 4.04, "mean_bond_length_angstrom": 2.359, "formation_energy_ev_per_atom": 0.28, "pressure_gpa": 0.592, "bulk_modulus_gpa": 72.873, "shear_modulus_gpa": 41.784, "failures": [], "structure_from_the_learned_potential": {"cubic_cell_side_angstrom": 12.729, "positions_angstrom": {"H": [[3.576, 1.765, 1.002], [3.964, 12.651, 0.442], [3.829, 11.566, 3.209], [2.33, 11.075, 12.711], [2.105, 5.83, 0.57], [5.254, 10.808, 1.181]], "Si": [[8.238, 0.116, 3.239], [6.121, 0.844, 2.695], [3.106, 2.448, 4.08], [7.007, 9.243, 2.788], [12.184, 8.801, 2.322], [11.571, 5.534, 0.602], [5.385, 4.194, 7.342], [6.381, 12.064, 9.917], [12.484, 6.444, 2.583], [5.117, 1.545, 4.677], [7.112, 9.35, 5.131], [3.1, 3.312, 11.175], [11.074, 1.377, 0.539], [3.465, 10.139, 3.478], [2.94, 4.042, 2.351], [4.317, 6.911, 4.001], [7.94, 7.554, 1.391], [1.096, 9.876, 5.771], [12.648, 2.837, 5.051], [6.78, 2.776, 1.604], [8.933, 3.916, 11.198], [1.316, 12.243, 6.337], [4.786, 8.614, 2.407], [10.021, 7.307, 0.15], [7.015, 11.403, 6.343], [2.015, 5.955, 3.453], [10.44, 10.05, 3.37], [3.371, 11.464, 6.966], [8.638, 11.114, 12.567], [8.087, 6.026, 3.204], [3.482, 9.554, 5.756], [11.231, 5.315, 4.326], [8.702, 8.577, 8.673], [2.852, 10.578, 9.086], [7.108, 10.355, 8.457], [5.4, 0.992, 8.659], [5.047, 10.214, 9.658], [10.451, 5.587, 7.908], [6.452, 2.972, 9.013], [5.303, 12.267, 0.921], [10.115, 0.675, 9.618], [0.049, 6.262, 7.375], [0.733, 3.636, 10.276], [10.906, 11.77, 8.051], [8.705, 3.966, 2.201], [11.837, 8.858, 0.004], [8.507, 0.346, 5.557], [7.78, 8.944, 12.073], [3.318, 1.729, 9.432], [4.492, 7.858, 0.24], [2.395, 2.578, 0.613], [0.727, 5.245, 5.321], [8.735, 2.568, 9.283], [10.37, 5.617, 10.201], [12.117, 1.962, 9.129], [7.028, 5.464, 11.173], [5.222, 7.983, 5.93], [0.339, 12.663, 8.435], [2.073, 3.365, 5.9], [0.663, 0.907, 0.825], [3.131, 3.57, 7.879], [9.502, 9.05, 5.297], [5.185, 0.079, 6.534], [12.647, 8.665, 7.487], [1.329, 1.018, 4.512], [12.443, 5.566, 11.193], [9.628, 3.494, 7.365], [11.463, 2.234, 6.904], [6.958, 12.636, 12.062], [0.673, 12.326, 2.839], [8.792, 7.289, 10.737], [12.2, 10.707, 11.32], [5.606, 3.42, 11.138], [10.458, 9.517, 7.468], [10.464, 12.336, 11.68], [10.255, 1.136, 2.72], [10.078, 3.195, 3.901], [5.214, 4.453, 1.731], [8.582, 10.829, 2.17], [2.575, 6.811, 12.271], [6.145, 6.199, 0.478], [5.934, 5.26, 3.754], [0.668, 7.724, 11.339], [6.034, 6.427, 7.566], [10.776, 0.153, 6.041], [11.347, 12.173, 3.862], [3.328, 5.627, 10.411], [9.399, 6.724, 5.048], [6.212, 3.509, 5.282], [8.411, 2.768, 5.557], [5.642, 8.625, 11.133], [5.456, 6.627, 9.846], [1.675, 5.173, 8.792], [8.434, 6.691, 7.247], [7.286, 2.201, 12.159], [0.787, 9.381, 9.607], [2.058, 12.545, 9.967], [1.146, 10.07, 3.351], [10.219, 3.638, 0.427], [1.298, 11.95, 12.079]]}}, "structure_relaxed_by_dft": {"cubic_cell_side_angstrom": 12.729, "positions_angstrom": {"H": [[3.55, 1.725, 1.107], [3.968, 12.691, 0.308], [3.872, 11.587, 3.275], [2.33, 11.106, 0.003], [2.1, 5.851, 0.592], [5.17, 10.8, 1.115]], "Si": [[8.214, 0.125, 3.212], [6.07, 0.805, 2.684], [3.096, 2.451, 4.099], [7.006, 9.259, 2.771], [12.194, 8.797, 2.334], [11.574, 5.499, 0.629], [5.379, 4.186, 7.325], [6.38, 12.026, 9.929], [12.504, 6.428, 2.592], [5.097, 1.523, 4.672], [7.104, 9.364, 5.111], [3.077, 3.31, 11.204], [11.038, 1.383, 0.533], [3.464, 10.159, 3.492], [2.952, 4.049, 2.361], [4.342, 6.919, 3.986], [7.97, 7.579, 1.394], [1.074, 9.908, 5.766], [12.702, 2.796, 5.074], [6.75, 2.758, 1.638], [8.886, 3.949, 11.184], [1.303, 12.255, 6.323], [4.788, 8.644, 2.412], [10.069, 7.291, 0.168], [7.01, 11.4, 6.347], [2.036, 5.967, 3.461], [10.448, 10.047, 3.39], [3.363, 11.481, 6.956], [8.658, 11.075, 12.554], [8.115, 6.042, 3.201], [3.457, 9.556, 5.766], [11.271, 5.267, 4.36], [8.707, 8.575, 8.694], [2.837, 10.605, 9.086], [7.09, 10.326, 8.451], [5.419, 0.977, 8.683], [5.028, 10.19, 9.621], [10.486, 5.597, 7.875], [6.438, 2.981, 9.008], [5.269, 12.264, 0.87], [10.118, 0.714, 9.623], [0.062, 6.282, 7.353], [0.733, 3.637, 10.259], [10.886, 11.796, 8.042], [8.676, 3.955, 2.223], [11.871, 8.845, 0.003], [8.477, 0.348, 5.539], [7.749, 8.923, 12.023], [3.34, 1.729, 9.451], [4.52, 7.868, 0.262], [2.401, 2.567, 0.649], [0.823, 5.209, 5.342], [8.704, 2.587, 9.282], [10.44, 5.562, 10.177], [12.109, 1.987, 9.096], [7.059, 5.53, 11.19], [5.216, 7.999, 5.922], [0.322, 12.685, 8.406], [2.1, 3.353, 5.948], [0.633, 0.928, 0.808], [3.146, 3.567, 7.923], [9.496, 9.043, 5.313], [5.188, 0.095, 6.555], [12.635, 8.682, 7.481], [1.344, 0.976, 4.453], [12.48, 5.554, 11.235], [9.587, 3.51, 7.36], [11.424, 2.257, 6.875], [6.978, 12.597, 12.063], [0.642, 12.312, 2.782], [8.867, 7.25, 10.76], [12.206, 10.709, 11.317], [5.633, 3.386, 11.167], [10.449, 9.539, 7.479], [10.457, 12.339, 11.669], [10.235, 1.149, 2.724], [10.072, 3.194, 3.917], [5.215, 4.463, 1.721], [8.595, 10.827, 2.163], [2.613, 6.81, 12.292], [6.182, 6.213, 0.512], [5.954, 5.262, 3.748], [0.707, 7.716, 11.343], [6.033, 6.416, 7.546], [10.748, 0.171, 6.023], [11.343, 12.18, 3.861], [3.336, 5.638, 10.407], [9.424, 6.708, 5.075], [6.188, 3.495, 5.254], [8.381, 2.767, 5.548], [5.607, 8.608, 11.104], [5.447, 6.603, 9.824], [1.689, 5.199, 8.792], [8.44, 6.689, 7.251], [7.28, 2.151, 12.21], [0.782, 9.387, 9.611], [2.041, 12.573, 9.964], [1.15, 10.089, 3.33], [10.145, 3.636, 0.419], [1.298, 11.969, 12.076]]}}, "run_times": ["melt and quenches on learned NEPs in LAMMPS, and an anneal on PET-MAD-S 1.6, 6 runs (101 to 106 atoms): 3,440 to 3,745 s each on 4 vCPUs (AMD EPYC).", "r²SCAN+rVV10 relaxation in VASP, 6 runs (101 to 106 atoms): 165 to 576 s each on 16 vCPUs (AMD EPYC, Intel Xeon).", "r²SCAN response to a field in VASP (106 atoms): 1,841 s on 16 vCPUs (AMD EPYC).", "r²SCAN+rVV10 force constants in VASP (106 atoms): 480 s on 16 vCPUs (AMD EPYC).", "r²SCAN+rVV10 elastic constants in VASP, 6 runs (101 to 106 atoms): 391 to 703 s each on 16 vCPUs (AMD EPYC, Intel Xeon).", "HSE06 levels in VASP, 4 runs (101 to 106 atoms): 95 to 107 s each on 16 vCPUs (AMD EPYC, Intel Xeon).", "r²SCAN optical spectrum in VASP, 4 runs (101 to 106 atoms): 164 to 452 s each on 16 vCPUs (AMD EPYC, Intel Xeon).", "r²SCAN response to a field in VASP, with no result, 3 runs: 39 to 64 s each on 16 vCPUs (AMD EPYC, Intel Xeon)."]}